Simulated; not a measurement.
{"title": "ClF₃ breaking its Cl–F bond, on bare Ge(100), with buckled dimers (p(2×2))", "sort": "an etchant's dissociation", "process": "chemical etching, by neutral molecules or atoms in a vacuum, with no ions, light or solvent", "equation": "the surface + ClF₃(g) → ClF₂ (on 1 Ge) + F (on 1 Ge)", "notation": "A star marks an atom that is bound to the rest of the solid, a dot a dangling bond, and (g) one molecule or atom in the gas.", "surface": "bare Ge(100), with buckled dimers (p(2×2)).", "molecules": ["ClF₃, chlorine trifluoride"], "series": [{"series": "A molecule breaks one of its bonds on a bare surface (the surface: bare Ge(100), with buckled dimers (p(2×2)))", "what_changes": "the etchant", "here": "ClF₃"}, {"series": "A molecule breaks one of its bonds on a bare surface (the etchant: ClF₃)", "what_changes": "the surface and its site", "here": "bare Ge(100), with buckled dimers (p(2×2))"}], "method": {"slab": "The slab was cut from the bulk crystal, with 7 atomic layers and an H-capped back. The lowest 2 layers and their H are held. For this record DFT relaxed all but the 32 held atoms of the slab's 72 (Ge₅₆H₁₆), in a periodic cell of 11.31 by 11.31 Å at 90° (1.28 nm²) that is 27.5 Å high. The cell's sides and the held atoms' places were set beforehand, with our DFT code, another plane-wave PAW code.", "dft": "Plane-wave PAW DFT in VASP 6.6.1, with a cutoff of 500 eV, a 2×2 mesh of k-points shifted from Γ by 0.5 and 0.5 of a step, Gaussian smearing of 0.01 eV and a dipole correction. Each gas is one molecule in a box, at the same cutoff. The PAW datasets are VASP's Cl_h, F_GW_new, Ge_GW, Ge_d and H_GW, whose projectors are applied in real space on slabs. Of an element's two, the one with the d shell as valence is for its atoms in the bonds that the search named, those that leave, those bound to N, O or F before the step, and a gas's. Structures were converged on r²SCAN+rVV10's own forces, to 0.03 eV/Å unless a doubt says otherwise, by our optimiser, in which a learned potential only chooses the next point. Each energy is then a single point from a fresh start, with its total moment held at a whole number. Where a closed shell on a slab had orbitals that polarise easily, or a narrow gap, a start with opposed moments was tried too, and a triplet if that won, if the gap was narrow or, in r²SCAN+rVV10, if one atom had filled and empty levels close together. A molecule with a small gap was tried at other total moments. Other methods began from r²SCAN+rVV10's moments, and on a slab kept an open shell's total. The lowest state is given, and that search can miss a lower one. The values in HSE06-D3(BJ), rev-vdW-DF2 and RPBE are such single points on r²SCAN+rVV10's structures, and not those methods' own minima or saddles. RPBE has no dispersion term, so can put a state that dispersion binds, as it does a large adsorbed molecule, far too high. Short launches in RPBE start each run, seed its spins, and print the charges of r²SCAN+rVV10's orbitals, which they then hold still. Their energies and forces, of which VASP can warn, aren't used. HSE06's exact exchange is on VASP's coarser grid (PRECFOCK = Fast), which by an estimate puts about 1% of such cases off by 0.02 to 0.05 eV, or over 10% of a small value.", "search": "Paths were searched with the potential PET-MAD (PET-MAD-S 1.6, learned from r²SCAN without spin), with D3(BJ) added. From 16 choices of reacting atoms it relaxed 80 poses with the bonds half made, tried to climb from 16 of them to saddles, and drove the bonds from 10 other starts, and found 10 paths, repeats included. The choices were of these sorts: with only F drawn to Ge; with F drawn to Ge and Cl to Ge. One of the lowest paths was then tried in DFT. A lower path, or another reaction altogether, may exist. Any barrier between the gas and the path's start wasn't searched for in DFT. Beside those counts, a second search from 28 new starts, with another learned potential, offered DFT no further path. The lowest product was sought from poses of the whole gas, and then by 186 relaxations in another learned potential, with the fragments set down at random sites or as in like cases' products. DFT relaxed 3 of the forms that those searches gave. The times that are listed leave out those searches' runs on the potentials.", "zero_point_terms": "They are harmonic, from the vibrations of 8 atoms at and around the reacting bonds, with all the others held. DFT's are from central differences of 0.03 Å, which soften the turning of an X–H, so that a free H₂'s or HF's reads up to about 200i cm⁻¹. "}, "known_errors": ["This sort of step hasn't been checked against measurements. Where 17 saddles from the same search were set against experiments, mostly for small molecules on silicon and metals, r²SCAN+rVV10's energy from the gas was off by 0.38 eV on average (70% of their mean size), and too low in 16. These checks, and any counts of repeated searches, are from calculations in our DFT code, another code. The quickest 26 of 28 steps that were searched afresh in both codes had the same sort of outcome, though in one a search found only a part of the path. Their r²SCAN+rVV10 barriers and other energies differed by a mean 0.018 eV (under 2%), and by at most 0.05 eV but for two reaction energies (0.13 and 0.28 eV), whose searches probably found different products. The other 2 weren't compared.", "In a random 44 steps with a whole barrier, a harder search from another seed moved that by a mean 0.04 eV (3%), and lowered no highest saddle by over 0.05 eV, but in two it found only a barrier 0.3 or 0.5 eV (5 or 48%) higher. Of eight with a partial or stray path, it lowered one by 1.05 eV (75% of those barriers' mean). Of 11 with no barrier, it gave a saddle in one. ", "Energies are electronic ones, extrapolated to no smearing, with no zero-point, thermal or entropy terms and no spin–orbit coupling. They hold for this slab and coverage, and the slab's size wasn't varied for this case."], "doubts": ["The p(2×2) buckling stands in for the real face's closely related c(4×2)."], "reacting_bonds": {"mechanism_searched": "One Cl–F bond parts. The halves were drawn towards open atoms of the surface, but are free to end anywhere, or to part further.", "site_and_mechanism": "with only F drawn to Ge", "bonds_to_break": ["F75–Cl73"], "pairs_that_the_search_drew_together": ["Ge50–F75"]}, "outcome": "No barrier was found along this path. DFT followed it downhill to the reacted state. It starts 0.13 eV below the reactants apart, with the gas's nearest atom 3.5 Å from one of the surface's. The lowest product found with no other bond of the gas parted is another form of ClF₂ (on 1 Ge) + F (on 1 Ge).", "values": [{"quantity": "barrier from the path's start to its end", "definition": "No saddle was found, in r²SCAN+rVV10. The other methods didn't test that.", "eV": {"r²SCAN+rVV10": 0.0}}, {"quantity": "reaction energy", "definition": "The energy of the path's end less that of the reactants apart. It's negative where the step releases energy. The product is the minimum in which this path ends, and may not be the lowest.", "eV": {"r²SCAN+rVV10": -5.45, "HSE06-D3(BJ)": -5.3, "rev-vdW-DF2": -5.08, "RPBE": -4.38}, "agreement": "The slab's 3 methods with dispersion agree on the sign, and span 0.37 eV, or 7% of r²SCAN+rVV10's value. RPBE, without dispersion, has the same sign as r²SCAN+rVV10.", "zero_point_term_to_add_eV": {"r²SCAN+rVV10": 0.0}}, {"quantity": "reaction energy to the lowest product found", "definition": "The energy of the same bond's splitting, to the lowest product of a separate search over sites and conformers, which a learned potential proposed and DFT relaxed. No path to that product was calculated. This case's series take this value. In it Cl73 is bonded to F76, F74 and Ge53; F75 is bonded to Ge50.", "eV": {"r²SCAN+rVV10": -5.51, "HSE06-D3(BJ)": -5.4, "rev-vdW-DF2": -5.14, "RPBE": -4.53}, "agreement": "The slab's 3 methods with dispersion agree on the sign, and span 0.37 eV, or 7% of r²SCAN+rVV10's value. RPBE, without dispersion, has the same sign as r²SCAN+rVV10."}], "states": {"about": "All of these are r²SCAN+rVV10's, unless a key names another method. An atom's number is its place in the cell, and a bonded neighbour is any atom within about 1.3 times the sum of the covalent radii, which at a saddle can be a mere contact. Energies count from the surface before the step, with any arriving gas far away. A slab's gap and edges are those of the whole thin slab at its k-points, surface states and underside included, so they aren't the material's own. Those points omit Γ, so they can overstate even the slab's gap, and serve only to compare states. Where a molecule has no bound empty level, its LUMO is a state of its box. The dipole is the whole cell's, and is positive where its positive end is on top. Bader's charges are left out where their basins were doubtful, and on a slab with covalent bonds between like atoms, where their signs can mislead. Hirshfeld's are on another scale, and are usually several times smaller. ", "in_order": [{"state": "the surface before the step", "is": "a minimum", "bonded_neighbours_Å": {"Ge50": "Ge47 2.53, Ge42 2.53, Ge53 2.53"}, "hirshfeld_charges_e": {"Ge50": -0.04}, "gap_eV": {"r²SCAN+rVV10": 0.41, "HSE06-D3(BJ)": 0.75}, "band_edges_from_the_vacuum_eV": {"r²SCAN+rVV10": {"highest_filled": -4.99, "lowest_empty": -4.58}, "HSE06-D3(BJ)": {"highest_filled": -5.09, "lowest_empty": -4.34}}, "dipole_e_Å": -0.16}, {"state": "the arriving gas", "is": "a molecule of ClF₃", "lengths_Å": {"F75–Cl73": 1.61}, "bonded_neighbours_Å": {"Cl73": "F75 1.61, F74 1.72, F76 1.72", "F75": "Cl73 1.61"}, "hirshfeld_charges_e": {"Cl73": 0.46, "F75": -0.05}, "homo_lumo_gap_eV": {"r²SCAN+rVV10": 3.45, "HSE06-D3(BJ)": 5.15}}, {"state": "the path's start", "is": "no minimum, but the point from which DFT's free relaxation began, as the potential's search placed it", "energy_eV": -0.13, "lengths_Å": {"F75–Cl73": 1.67, "Ge50–F75": 3.5}}, {"state": "the path's end", "is": "a minimum", "energy_eV": -5.45, "lengths_Å": {"F75–Cl73": 3.88, "Ge50–F75": 1.75}, "bonded_neighbours_Å": {"Ge50": "F75 1.75, Ge42 2.44, Ge47 2.44, Ge53 2.54", "Cl73": "F76 1.76, F74 1.93, Ge51 2.39", "F75": "Ge50 1.75"}, "hirshfeld_charges_e": {"Ge50": 0.2, "Cl73": 0.2, "F75": -0.25}, "gap_eV": {"r²SCAN+rVV10": 0.49, "HSE06-D3(BJ)": 0.84}, "dipole_e_Å": -0.68, "other_bonds_since_the_reactants": "Ge51–Cl73 formed"}]}, "structures": {"about": "Positions in Å of the reacting groups and the atoms that hold them, with the vacuum along +z. The minima and saddles are r²SCAN+rVV10's. The slab is periodic in its plane, so two bonded atoms may be printed a cell apart.", "the path's start": "Ge42 7.22 7.11 14.09; Ge47 9.88 9.76 14.10; Ge50 8.92 8.05 15.70; Ge51 4.98 12.03 14.87; Ge53 10.63 6.36 14.88; Cl73 7.25 9.02 20.45; F74 8.37 10.31 20.19; F75 7.66 8.45 18.93; F76 6.15 7.70 20.61", "the path's end": "Ge42 7.06 7.03 14.05; Ge47 9.94 9.91 14.04; Ge50 8.99 7.98 15.20; Ge51 5.07 11.90 15.07; Ge53 10.76 6.20 14.85; Cl73 6.12 10.85 16.93; F74 7.08 9.90 15.55; F75 8.87 8.11 16.94; F76 5.20 11.76 18.12"}, "run_times": ["search for the step's paths with the learned potential PET-MAD and D3(BJ) (76 atoms): 1,097 s on 16 vCPUs (AMD EPYC).", "starts for a second search with the learned potential PET-MAD and D3(BJ) (76 atoms): 316 s on 8 vCPUs (AMD EPYC).", "searches for saddles and their ends with a learned potential, and not DFT (76 atoms): 99 s on one shared H100.", "r²SCAN+rVV10 relaxation in VASP, with the learned potential PET-MAD choosing the steps, 4 runs (72 to 76 atoms): 331 to 580 s each on 32 vCPUs (AMD EPYC, Intel Xeon).", "r²SCAN+rVV10 single point in VASP, after a rough start in RPBE, 6 runs (72 to 76 atoms): 1,157 to 3,321 s each on 32 vCPUs (AMD EPYC, Intel Xeon).", "r²SCAN+rVV10 relaxation of a molecule in VASP, with the learned potential PET-MAD choosing the steps (4 atoms): 225 s on 8 vCPUs (Intel Xeon).", "r²SCAN+rVV10 single point of a molecule in VASP, after a rough start in RPBE (4 atoms): 160 s on 8 vCPUs (AMD EPYC).", "r²SCAN+rVV10 search for saddles and their ends in VASP, with the learned potential PET-MAD choosing the steps (76 atoms): 6,185 s on 32 vCPUs (AMD EPYC).", "rev-vdW-DF2 single point in VASP, after a rough start in RPBE, 3 runs (72 to 76 atoms): 977 to 1,537 s each on 16 vCPUs (AMD EPYC).", "RPBE single point in VASP, after a rough start in RPBE, 3 runs (72 to 76 atoms): 621 to 737 s each on 16 vCPUs (AMD EPYC).", "HSE06-D3(BJ) single point in VASP, after a rough start in RPBE, 3 runs (72 to 76 atoms): 1,064 to 3,043 s each on 32 vCPUs (AMD EPYC, Intel Xeon).", "rev-vdW-DF2 single point of a molecule in VASP, after a rough start in RPBE (4 atoms): 90 s on 8 vCPUs (AMD EPYC).", "RPBE single point of a molecule in VASP, after a rough start in RPBE (4 atoms): 54 s on 8 vCPUs (AMD EPYC).", "HSE06-D3(BJ) single point of a molecule in VASP, after a rough start in RPBE (4 atoms): 32 s on 8 vCPUs (AMD EPYC).", "r²SCAN+rVV10 force constants by finite differences in VASP, 2 runs (72 to 76 atoms): 3,245 to 5,252 s each on 32 vCPUs (AMD EPYC).", "r²SCAN+rVV10 force constants by finite differences in VASP (4 atoms): 661 s on 8 vCPUs (AMD EPYC)."]}